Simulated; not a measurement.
{"formula": "Fr2FeF6", "space_group": "I4/mmm", "property": "electric field gradients and quadrupole couplings", "method": {"name": "r²SCAN+U (U = 2.5 eV on Fe)", "program": "dft", "known_error": "In our tests on 74 crystals, none a known magnet or with a U, 83 quadrupole couplings lay typically 10% from the measured ones, but small ones can be far off, and in four salts with nearly degenerate d orbitals Fe's Mössbauer splittings were mostly 1.6 to 3 times too large."}, "notes": ["The gradients are for atoms at rest. Vzz is the tensor's principal value of largest size. A site's number counts its element's sites in the structure's order.", "We haven't compared a gradient at Fr with measurement, so the known error doesn't cover it.", "The gradients are those of the magnetic state, whose order, uneven filling of the orbitals or slight distortion can give a site a gradient or an asymmetry that the structure's symmetry forbids. Where it makes a site's atoms differ, the largest is given.", "The values leave out spin–orbit coupling.", "The remaining notes are on the crystal's structure and ground state.", "Nearly all the compounds of Fr from which the hull is built are copies of like elements' compounds, so a missing competing phase is likelier than usual.", "In our tests on five chlorides and bromides, the gap in r²SCAN with a U was up to 1.5 eV too narrow. We have tested no fluoride, whose gap may be several eV too narrow.", "r²SCAN+U can choose the wrong magnetic order, or give one to a crystal that really has none.", "With a U, an order of the d orbitals can distort a crystal far more than it really does."], "caution": "The crystal's structure or ground state is in some doubt; see the notes after the results.", "values": {"sites": {"Fr": {"Vzz_1e21_V_per_m2": -0.47, "asymmetry": 0.0}, "Fe": {"Vzz_1e21_V_per_m2": 8.93, "asymmetry": 0.0}, "F1": {"Vzz_1e21_V_per_m2": 17.4, "asymmetry": 0.0, "Vzz_axis": "along c (towards a neighbouring Fe)"}, "F2": {"Vzz_1e21_V_per_m2": 10.1, "asymmetry": 0.03, "Vzz_axis": "at right angles to c (towards a neighbouring Fe)"}}}, "structure": {"cell": {"a": 6.638, "c": 8.746}, "sites": [["Fr", "4d", 0, 0.5, 0.25], ["Fe", "2a", 0, 0, 0], ["F", "4e", 0, 0, 0.2023], ["F", "8h", 0.2007, 0.2007, 0]], "relaxed_in": "r²SCAN+U (U = 2.5 eV on Fe)", "starting_structure": "a guess, made by putting other elements into another crystal's structure, with its cell estimated from like compounds, by learned potentials and a fit to DFT's volumes"}, "ground_state": {"method": "r²SCAN+U", "program": "dft", "energy_above_hull_meV_per_atom": 0, "magnetic_order": "ferromagnetic", "kind_of_order_is_decided_in_this_method": false}, "notes_on_the_results": {"notes": ["By Löwdin's projections, F1's p orbital along the axis of Vzz holds 1.68 electrons, and the two across it 1.94 each on average; F2's p orbital along the axis of Vzz holds 1.79 electrons, and the two across it 1.94 each on average. These counts move charge from anions to cations, so they compare only between sites with like neighbours, and to about 0.03 electron. In our tests such counts followed large changes of a gradient, but not always those of about 10%.", "The remaining notes are on the crystal's structure and ground state.", "The crystal's relaxation began in space group Fm-3m with 9 atoms in the primitive cell, and didn't keep that symmetry.", "The magnetic order is undecided, since the lowest states are too close to rank with confidence.", "The electrons with a U may settle in several states, and this is the lowest that a search found in this cell."]}, "run_times": {"this_property": ["r²SCAN+U single point with electric field gradients (9 atoms, 192 k-points, spin-polarised): 20 s on 4 vCPUs (Intel Xeon).", "r²SCAN+U single point (9 atoms, 192 k-points, spin-polarised): 39 s on 4 vCPUs (Intel Xeon).", "Together these used 3.9 vCPU-minutes."]}}